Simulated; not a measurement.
{"formula": "MgCoIrGa", "space_group": "F-43m", "property": "optical response and colour of a metal", "method": {"name": "r²SCAN", "program": "dft", "known_error": "In our tests on 21 metals, its reflectance near 633 nm missed the measured one by 4 percentage points in the median, but by 19 to 28 in copper, TiN and AuAl₂, and in an earlier test by 38 in VN."}, "notes": ["The spectrum is that of independent particles, without local fields or spin–orbit coupling. The free electrons' damping isn't calculated, but taken as 0.1 eV. The transitions between bands are smeared by 0.1 eV, and their lifetimes, which would smooth peaks and dips, are left out.", "A reflectance is a flat surface's at normal incidence, and the colour is that of its mirror reflection in daylight. They and ε are means over polarisations. The film is free-standing and has that mean ε, and the sunlight is AM1.5G. The sphere is far smaller than the wavelength, and a value for a range is a mean over photon energy.", "These are the figures of the magnetic order that is given, and can change much with that order. The plasma energy and colour can be far off if the moments are false. Its magnetic order, with its orbitals, has less symmetry than the structure, and so adds to any difference between polarisations. Domains, or warmth, would average that part out.", "The lowest plasmon is taken as the first energy at which ε₁ rises through zero with an ε₂ under 2, or under 5 if that zero is sharp. The strongest peak of energy loss can lie far higher. Over 8 eV ε₁ often grazes zero, so the plasmon can be many eV wide, and another zero could have counted. Its energy hasn't been tested against measurement.", "The remaining notes are on the crystal's structure and ground state.", "r²SCAN puts the magnetic metals Cr, Fe and Co too low in energy beside many of their compounds, so one that has been made can seem unstable, most of all where that element is among its competing phases.", "r²SCAN can give a metal moments that are too large, or that the real one lacks, and can choose the wrong order."], "values": {"unscreened_plasma_energy_of_free_electrons_eV": 4.82, "polarisation_of_plasmon_and_onset": "in the direction in which the crystal conducts best", "lowest_plasmon_eV": 18.71, "interband_onset_eV": null, "reflectance_percent": {"450 nm": 53, "550 nm": 61, "633 nm": 65, "650 nm": 65}, "permittivity_at_633_nm": {"ε1": -10, "ε2": 24}, "interband_ε2": {"0.5 eV": 26, "0.75 eV": 27, "1 eV": 25, "1.25 eV": 34, "1.5 eV": 40, "2 eV": 22, "3 eV": 9.1, "5 eV": 7.0}, "plasmonic_quality_−ε1/ε2_at_633_nm": 0.43, "colour_CIELAB": {"L*": 83, "a*": 0, "b*": 8, "C*": 8}, "sunlight_absorbed_by_an_opaque_piece_percent": 38, "daylight_through_a_10_nm_film_percent": 25, "width_of_hyperbolic_range_eV": null, "absorption_of_a_small_sphere_in_water_um2_per_um3": {"400 to 700 nm": 20, "700 to 1350 nm": 4.2}, "mean_interband_ε2_from_800_to_2500_nm": 30}, "structure": {"cell": {"a": 6.014}, "sites": [["Mg", "4a", 0, 0, 0], ["Co", "4c", 0.25, 0.25, 0.25], ["Ir", "4d", 0.75, 0.75, 0.75], ["Ga", "4b", 0.5, 0.5, 0.5]], "relaxed_in": "r²SCAN", "starting_structure": "a calculated one from the Open Quantum Materials Database"}, "ground_state": {"method": "r²SCAN", "program": "dft", "energy_above_hull_meV_per_atom": 86, "magnetic_order": "antiferromagnetic"}, "notes_on_the_results": {"notes": ["The free electrons' plasma energy is 4.82 eV (5.4 at 37° from b, 5.4 at 39° from c and 3.3 at 55° from b). The plasmon is given for light polarised in the direction in which the crystal conducts best. That polarisation's ε₁ first rises through zero at 1.04 eV, but with an ε₂ of 24 that is too damped to count as a plasmon. The lowest zero that is sharp, or has little loss, is the plasmon at 18.71 eV.", "Up to 8 eV, the mean ε₂ of the transitions between bands has local peaks of 41 at 1.4 eV and 8.1 at 4.5 eV. For light polarised in the direction in which the crystal conducts best, the ε₂ of the transitions between bands is already over 1 at 0.3 eV, the lowest energy that is looked at, so no onset is given. A clear window, in which it stays under 1 just above the plasmon, is looked for only where the plasmon lies under 5 eV.", "At 633 nm, depending on the polarisation, the reflectance runs from 63 to 69%, a contrast of 6 points.", "Between 0.5 and 5 eV, a small sphere of it in water absorbs with its most prominent peak at 3.72 eV, where its cross-section for each volume is 53 μm² per μm³ and ε is −1.2 + 6.3i for the polarisation that absorbs most. The sphere's plasmon needs ε₁ near −3.5 and a small ε₂.", "From 0.45 eV to 1.04 eV, ε₁ is negative for one polarisation and positive for another, and that is the widest of several such stretches. But to count as hyperbolic it has to be larger in size than ε₂ in both, and no such range is 0.05 eV wide. Within that stretch it comes nearest at 0.68 eV, where ε is −38 + 28i at 45° from b and 22 + 43i at 55° from a.", "The order of its spins splits polarisations that the structure makes alike, so its contrast between polarisations and any hyperbolic range may owe something to that order, and aren't given as values."]}, "run_times": {"this_property": ["r²SCAN single point with independent-particle optics (8 atoms, 864 k-points, 113 bands, k·p interpolation between the k-points, spin-polarised): 2.0 min on 4 vCPUs (AMD EPYC)."]}}